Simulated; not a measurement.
{"formula": "Se2S", "space_group": "C2", "property": "piezoelectric response", "method": {"name": "r²SCAN+rVV10, from the Berry phases and stresses of strained cells, the Born charges and the vibrations at Γ, at 0 K, with the response to a field in r²SCAN", "program": "dft", "known_error": "In our tests of r²SCAN on three crystals like wurtzite, d₃₃ was 2 to 20% from the measured one, and a soft crystal's coefficients, or those whose electrons' and atoms' parts largely cancel, can be much further off."}, "notes": ["The coefficients are the independent ones of one domain, in Voigt's notation, with x along a and y in the plane of a and b. e is for a held strain, and d for a free crystal.", "The remaining notes are on the crystal's structure and ground state.", "The gap in r²SCAN+rVV10 is typically 20 to 30% too narrow, by our tests."], "values": {"largest_longitudinal_e_C_per_m2": 0.55, "largest_longitudinal_d_pC_per_N": 67.7, "largest_shear_d_pC_per_N": 145, "size_of_hydrostatic_d_pC_per_N": 15.5, "largest_longitudinal_g_mV_m_per_N": 576, "largest_thickness_coupling_k2_percent": 18.8, "largest_shear_thickness_coupling_k2_percent": 44.9, "largest_clamped_film_e31f_C_per_m2": 0.64, "largest_harvesting_figure_GPa": 4.9, "e_C_per_m2": {"e14": -0.09, "e16": -0.48, "e21": -0.48, "e22": 0.04, "e23": -0.09, "e25": -0.02, "e34": -0.15, "e36": -0.03}, "d_pC_per_N": {"d14": 43.4, "d16": -140, "d21": -49.8, "d22": 31.3, "d23": 3.0, "d25": -36.3, "d34": -11.1, "d36": 6.2}, "elastic_constants_GPa": {"C11": 22.3, "C12": 6.9, "C13": 18.6, "C22": 19.1, "C23": 18.2, "C33": 96.6, "C44": 16.4, "C55": 20.5, "C66": 5.2, "C15": -9.8, "C25": 7.5, "C35": 0.7, "C46": 5.7}}, "structure": {"cell": {"a": 7.288, "b": 4.448, "c": 4.824, "beta": 90.69}, "sites": [["Se", "4c", 0.1148, 0, 0.3256], ["S", "2a", 0, 0.6933, 0]], "relaxed_in": "r²SCAN+rVV10", "starting_structure": "a calculated one from the Alexandria database"}, "ground_state": {"method": "r²SCAN+rVV10", "program": "dft", "energy_above_hull_meV_per_atom": 35, "magnetic_order": "none"}, "notes_on_the_results": {"notes": ["The longitudinal e is largest in size along (x, y, z) = (0.82, 0.57, 0.10), at −0.55 C/m². Of that, −0.30 comes from the electrons with the atoms held, and −0.25 from the atoms' shifts.", "A plate's most nearly longitudinal thickness vibration has a coupling k² of up to 18.8%, with the plate's normal along (x, y, z) = (0.80, 0.60, 0.00). Along it, the static permittivity with the cell held is 7.4, and the stiffness against stretching is 20 GPa. A shear thickness vibration's k² is up to 44.9%, with the normal along (x, y, z) = (−0.97, 0.00, 0.25). Its motion is along (x, y, z) = (0.00, 1.00, 0.00), with an e of 0.43 C/m² in size and a stiffness at zero field of 3.1 GPa. The static permittivity along that normal is 8.1.", "In a film that its substrate holds in the plane, the transverse coefficient e₃₁,f, which is the charge on its faces for a stretch in the plane, is up to 0.64 C/m² in size, with the film's normal along (x, y, z) = (0.70, 0.70, 0.11). With that normal, e₃₁,f is +0.64 C/m² for a stretch along (x, y, z) = (−0.52, 0.41, 0.75), against +0.22 for one across that. Of the +0.64, +0.48 comes from the electrons with the atoms held, and +0.16 from the atoms' shifts, to which the vibration at 189 cm⁻¹ (72% S and 28% Se, by kinetic energy) gives +0.09. The harvesting figure e₃₁,f²/ε is up to 4.9 GPa, with the normal along (x, y, z) = (0.72, 0.68, 0.08), where the film's relative permittivity is 9.3.", "In size, the largest longitudinal d is 67.7 pC/N, along (x, y, z) = (0.85, 0.53, 0.00). The largest voltage coefficient g of a plate with electrodes on its faces, which is d over the free crystal's permittivity, both along its normal, is 576 mV m/N, along (x, y, z) = (0.81, 0.58, 0.00). The largest shear coefficient of any cut is 145 pC/N in size, with the field along (x, y, z) = (−0.98, 0.00, 0.18), and the shear in a plane that contains the field. The hydrostatic coefficient, which is the polarisation that an equal pressure on all sides gives, is 15.5 pC/N in size. For a field along the polar axis, in whichever sense gives the larger result, the least of the three principal strain coefficients is −31.3 pC/N."]}, "run_times": {"this_property": ["r²SCAN+rVV10 finite-difference Γ-point phonons with their ground state (3 atoms, 180 k-points): 21 s on 16 vCPUs (AMD EPYC).", "r²SCAN DFPT permittivity and Born charges with their ground state (3 atoms, 180 k-points, further k-points of its own for the field's response): 40 s on 4 vCPUs (AMD EPYC).", "r²SCAN+rVV10 single point with Berry-phase polarisation, 9 runs (3 atoms, 448 k-points): 20 to 36 s each on 4 vCPUs (AMD EPYC), summing to 4.1 min.", "Together these used 25 vCPU-minutes."]}}